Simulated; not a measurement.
{"formula": "Ba3Y(BO3)3", "space_group": "R-3", "property": "infrared spectrum", "method": {"name": "r²SCAN, from the harmonic vibrations at Γ and the Born charges", "program": "dft", "known_error": "In our tests of r²SCAN on 200 measured infrared and Raman lines of 41 crystals, half of the frequencies were within 1.6% and nine in ten within 7%, soft ones worst, but no intensity was compared with a measurement."}, "notes": ["By symmetry, the optical modes are 15Ag + 15Eg, seen in Raman spectra alone; and 16Au + 16Eu, seen in infrared spectra alone.", "Only a few kinds of bond are examined in naming a mode's motion, so it may also stretch others.", "The lines are at their harmonic, transverse frequencies. Stability away from Γ wasn't calculated. Intensities are areas, averaged over directions and for a mole of the formula as it's written. A relative one has the largest as 100, and is null where symmetry forbids the line. Brackets give the direction of the field that is absorbed. Only the main shares of the kinetic energy are given.", "The remaining notes are on the crystal's structure and ground state.", "The gap in r²SCAN is typically 20 to 30% too narrow, by our tests."], "caution": "The crystal's structure or ground state is in some doubt; see the notes after the results.", "structure": {"cell": {"a": 12.906, "c": 9.58}, "sites": [["Ba", "18f", 0.04, 0.4687, 0.3088], ["Y", "3a", 0, 0, 0], ["Y", "3b", 0, 0, 0.5], ["B", "18f", 0.0573, 0.1936, 0.2357], ["O", "18f", 0.0081, 0.2595, 0.1882], ["O", "18f", 0.0396, 0.8825, 0.1455], ["O", "18f", 0.0524, 0.1662, 0.3766]], "relaxed_in": "r²SCAN", "starting_structure": "a calculated one from the Materials Cloud three-dimensional crystals database, as copied in the data set Massive Atomic Diversity"}, "values": {"infrared_active_lines": 32, "strongest_line_cm-1": 1181, "its_intensity_km_per_mol": 3746, "total_intensity_km_per_mol": 12560, "highest_polar_longitudinal_frequency_cm-1": 1315, "lines": [{"frequency_cm-1": 73, "symmetry": "Ag", "relative_intensity": null, "raman_active": true, "kinetic_energy": "Ba 97%"}, {"frequency_cm-1": 79, "symmetry": "Eu (⊥ c)", "relative_intensity": 0, "raman_active": false, "kinetic_energy": "Ba 87%"}, {"frequency_cm-1": 81, "symmetry": "Eg", "relative_intensity": null, "raman_active": true, "kinetic_energy": "Ba 98%"}, {"frequency_cm-1": 83, "symmetry": "Au (∥ c)", "relative_intensity": 0, "raman_active": false, "kinetic_energy": "Ba 90%"}, {"frequency_cm-1": 88, "symmetry": "Ag", "relative_intensity": null, "raman_active": true, "kinetic_energy": "Ba 93%"}, {"frequency_cm-1": 95, "symmetry": "Eu (⊥ c)", "relative_intensity": 1, "raman_active": false, "kinetic_energy": "Ba 78%"}, {"frequency_cm-1": 104, "symmetry": "Eg", "relative_intensity": null, "raman_active": true, "kinetic_energy": "Ba 92%"}, {"frequency_cm-1": 109, "symmetry": "Au (∥ c)", "relative_intensity": 2, "raman_active": false, "kinetic_energy": "Ba 54%, O 23%, Y 18%"}, {"frequency_cm-1": 117, "symmetry": "Au (∥ c)", "relative_intensity": 1, "raman_active": false, "kinetic_energy": "Ba 59%, Y 30%"}, {"frequency_cm-1": 121, "symmetry": "Ag", "relative_intensity": null, "raman_active": true, "kinetic_energy": "Ba 94%"}, {"frequency_cm-1": 129, "symmetry": "Eg", "relative_intensity": null, "raman_active": true, "kinetic_energy": "Ba 94%"}, {"frequency_cm-1": 136, "symmetry": "Ag", "relative_intensity": null, "raman_active": true, "kinetic_energy": "O 89%"}, {"frequency_cm-1": 138, "symmetry": "Eu (⊥ c)", "relative_intensity": 0, "raman_active": false, "kinetic_energy": "Y 52%, O 37%"}, {"frequency_cm-1": 141, "symmetry": "Au (∥ c)", "relative_intensity": 0, "raman_active": false, "kinetic_energy": "O 61%, Y 27%"}, {"frequency_cm-1": 151, "symmetry": "Eu (⊥ c)", "relative_intensity": 16, "raman_active": false, "kinetic_energy": "O 49%, Ba 38%"}, {"frequency_cm-1": 169, "symmetry": "Eg", "relative_intensity": null, "raman_active": true, "kinetic_energy": "O 85%", "motion": "shifts BO₃ groups"}, {"frequency_cm-1": 169, "symmetry": "Eu (⊥ c)", "relative_intensity": 8, "raman_active": false, "kinetic_energy": "O 68%, Y 21%"}, {"frequency_cm-1": 178, "symmetry": "Ag", "relative_intensity": null, "raman_active": true, "kinetic_energy": "O 87%"}, {"frequency_cm-1": 179, "symmetry": "Au (∥ c)", "relative_intensity": 2, "raman_active": false, "kinetic_energy": "O 45%, Y 28%, Ba 19%"}, {"frequency_cm-1": 183, "symmetry": "Eg", "relative_intensity": null, "raman_active": true, "kinetic_energy": "O 88%"}, {"frequency_cm-1": 186, "symmetry": "Eu (⊥ c)", "relative_intensity": 10, "raman_active": false, "kinetic_energy": "O 75%"}, {"frequency_cm-1": 186, "symmetry": "Au (∥ c)", "relative_intensity": 4, "raman_active": false, "kinetic_energy": "O 85%"}, {"frequency_cm-1": 196, "symmetry": "Eg", "relative_intensity": null, "raman_active": true, "kinetic_energy": "O 90%", "motion": "turns BO₃ groups"}, {"frequency_cm-1": 197, "symmetry": "Eu (⊥ c)", "relative_intensity": 4, "raman_active": false, "kinetic_energy": "O 77%", "motion": "turns BO₃ groups"}, {"frequency_cm-1": 199, "symmetry": "Ag", "relative_intensity": null, "raman_active": true, "kinetic_energy": "O 87%"}, {"frequency_cm-1": 214, "symmetry": "Au (∥ c)", "relative_intensity": 4, "raman_active": false, "kinetic_energy": "O 85%", "motion": "turns BO₃ groups"}, {"frequency_cm-1": 231, "symmetry": "Ag", "relative_intensity": null, "raman_active": true, "kinetic_energy": "O 85%", "motion": "shifts BO₃ groups"}, {"frequency_cm-1": 233, "symmetry": "Au (∥ c)", "relative_intensity": 10, "raman_active": false, "kinetic_energy": "O 53%, Y 41%"}, {"frequency_cm-1": 242, "symmetry": "Eu (⊥ c)", "relative_intensity": 4, "raman_active": false, "kinetic_energy": "O 63%, Y 22%"}, {"frequency_cm-1": 248, "symmetry": "Eg", "relative_intensity": null, "raman_active": true, "kinetic_energy": "O 87%", "motion": "shifts BO₃ groups"}, {"frequency_cm-1": 282, "symmetry": "Eg", "relative_intensity": null, "raman_active": true, "kinetic_energy": "O 87%", "motion": "shifts BO₃ groups"}, {"frequency_cm-1": 290, "symmetry": "Eu (⊥ c)", "relative_intensity": 7, "raman_active": false, "kinetic_energy": "O 77%, Y 18%", "motion": "turns BO₃ groups"}, {"frequency_cm-1": 300, "symmetry": "Au (∥ c)", "relative_intensity": 10, "raman_active": false, "kinetic_energy": "O 73%, Y 20%", "motion": "stretches Y–O"}, {"frequency_cm-1": 301, "symmetry": "Eg", "relative_intensity": null, "raman_active": true, "kinetic_energy": "O 95%", "motion": "turns BO₃ groups"}, {"frequency_cm-1": 313, "symmetry": "Eu (⊥ c)", "relative_intensity": 13, "raman_active": false, "kinetic_energy": "O 69%, Y 26%", "motion": "stretches Y–O"}, {"frequency_cm-1": 326, "symmetry": "Au (∥ c)", "relative_intensity": 3, "raman_active": false, "kinetic_energy": "O 88%", "motion": "turns BO₃ groups"}, {"frequency_cm-1": 332, "symmetry": "Ag", "relative_intensity": null, "raman_active": true, "kinetic_energy": "O 90%"}, {"frequency_cm-1": 397, "symmetry": "Ag", "relative_intensity": null, "raman_active": true, "kinetic_energy": "O 91%", "motion": "turns BO₃ groups"}, {"frequency_cm-1": 567, "symmetry": "Eu (⊥ c)", "relative_intensity": 1, "raman_active": false, "kinetic_energy": "O 90%", "motion": "bends BO₃ groups"}, {"frequency_cm-1": 568, "symmetry": "Eg", "relative_intensity": null, "raman_active": true, "kinetic_energy": "O 91%", "motion": "bends BO₃ groups"}, {"frequency_cm-1": 568, "symmetry": "Au (∥ c)", "relative_intensity": 0, "raman_active": false, "kinetic_energy": "O 91%", "motion": "bends BO₃ groups"}, {"frequency_cm-1": 573, "symmetry": "Ag", "relative_intensity": null, "raman_active": true, "kinetic_energy": "O 91%", "motion": "bends BO₃ groups"}, {"frequency_cm-1": 583, "symmetry": "Au (∥ c)", "relative_intensity": 0, "raman_active": false, "kinetic_energy": "O 90%", "motion": "bends BO₃ groups"}, {"frequency_cm-1": 594, "symmetry": "Eg", "relative_intensity": null, "raman_active": true, "kinetic_energy": "O 90%", "motion": "bends BO₃ groups"}, {"frequency_cm-1": 595, "symmetry": "Eu (⊥ c)", "relative_intensity": 1, "raman_active": false, "kinetic_energy": "O 91%", "motion": "bends BO₃ groups"}, {"frequency_cm-1": 597, "symmetry": "Ag", "relative_intensity": null, "raman_active": true, "kinetic_energy": "O 88%", "motion": "bends BO₃ groups"}, {"frequency_cm-1": 755, "symmetry": "Eu (⊥ c)", "relative_intensity": 16, "raman_active": false, "kinetic_energy": "B 80%, O 19%", "motion": "bends BO₃ groups"}, {"frequency_cm-1": 759, "symmetry": "Au (∥ c)", "relative_intensity": 0, "raman_active": false, "kinetic_energy": "B 80%, O 20%", "motion": "bends BO₃ groups"}, {"frequency_cm-1": 767, "symmetry": "Eg", "relative_intensity": null, "raman_active": true, "kinetic_energy": "B 79%, O 21%", "motion": "bends BO₃ groups"}, {"frequency_cm-1": 771, "symmetry": "Ag", "relative_intensity": null, "raman_active": true, "kinetic_energy": "B 77%, O 23%", "motion": "bends BO₃ groups"}, {"frequency_cm-1": 917, "symmetry": "Au (∥ c)", "relative_intensity": 0, "raman_active": false, "kinetic_energy": "O 99%", "motion": "stretches B–O symmetrically"}, {"frequency_cm-1": 917, "symmetry": "Eu (⊥ c)", "relative_intensity": 1, "raman_active": false, "kinetic_energy": "O 99%", "motion": "stretches B–O symmetrically"}, {"frequency_cm-1": 921, "symmetry": "Eg", "relative_intensity": null, "raman_active": true, "kinetic_energy": "O 99%", "motion": "stretches B–O symmetrically"}, {"frequency_cm-1": 927, "symmetry": "Ag", "relative_intensity": null, "raman_active": true, "kinetic_energy": "O 99%", "motion": "stretches B–O symmetrically"}, {"frequency_cm-1": 1181, "symmetry": "Au (∥ c)", "relative_intensity": 100, "raman_active": false, "kinetic_energy": "B 77%, O 23%", "motion": "stretches B–O antisymmetrically"}, {"frequency_cm-1": 1186, "symmetry": "Eg", "relative_intensity": null, "raman_active": true, "kinetic_energy": "B 75%, O 25%", "motion": "stretches B–O antisymmetrically"}, {"frequency_cm-1": 1199, "symmetry": "Eu (⊥ c)", "relative_intensity": 30, "raman_active": false, "kinetic_energy": "B 75%, O 25%", "motion": "stretches B–O antisymmetrically"}, {"frequency_cm-1": 1261, "symmetry": "Eg", "relative_intensity": null, "raman_active": true, "kinetic_energy": "B 74%, O 26%", "motion": "stretches B–O antisymmetrically"}, {"frequency_cm-1": 1264, "symmetry": "Ag", "relative_intensity": null, "raman_active": true, "kinetic_energy": "B 72%, O 28%", "motion": "stretches B–O antisymmetrically"}, {"frequency_cm-1": 1267, "symmetry": "Eu (⊥ c)", "relative_intensity": 77, "raman_active": false, "kinetic_energy": "B 74%, O 26%", "motion": "stretches B–O antisymmetrically"}, {"frequency_cm-1": 1273, "symmetry": "Au (∥ c)", "relative_intensity": 8, "raman_active": false, "kinetic_energy": "B 74%, O 26%", "motion": "stretches B–O antisymmetrically"}, {"frequency_cm-1": 1283, "symmetry": "Ag", "relative_intensity": null, "raman_active": true, "kinetic_energy": "B 72%, O 28%", "motion": "stretches B–O antisymmetrically"}]}, "ground_state": {"method": "r²SCAN", "program": "dft", "energy_above_hull_meV_per_atom": 6, "magnetic_order": "none"}, "notes_on_the_results": {"notes": ["The Born charges, as means over directions and each element's atoms, are 2.69 for Ba, 3.84 for Y, 2.06 for B and −2.01 for O. A line's dipole needn't follow from the mean Born charges, since their principal values run from 0.53 to 2.93 for B and from −3.03 to −1.45 for O.", "The remaining notes are on the crystal's structure and ground state.", "The crystal lies 6 meV per atom above another structure of this formula, one from the Materials Project in space group P6_3cm."]}, "run_times": {"this_property": ["r²SCAN DFPT Γ-point phonons, permittivity and Born charges with their ground state (32 atoms, 3×3×3 k-mesh, further k-points of its own for the field's response): 77 s on 16 vCPUs (AMD EPYC)."]}}